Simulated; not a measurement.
{"formula": "Ti3B4", "space_group": "Immm", "property": "electron–phonon coupling and superconductivity", "method": {"name": "Harmonic phonons and their coupling to the electrons by linear response in r²SCAN, without spin–orbit coupling, and then the isotropic Eliashberg equations, with an assumed μ* of 0.13, the conventional value (arXiv:cond-mat/9604124), which we take at the phonons' root mean square energy", "program": "dft", "known_error": "In our tests on 39 superconductors it gave 0.3 to 5.5 times the measured transition temperature, and typically 1.3 times, on 20 its λ was typically 1.5 times the value inferred from experiment, and a few metals that hardly superconduct, or don't, got transitions of up to 12 K."}, "notes": ["The mesh of phonons stands for a supercell 13 Å wide. The electrons' smearing of 0.4 eV, with which the phonons were calculated, can hide a weak charge-density wave. For the sums over the Fermi surface, the phonons and their coupling were interpolated onto a much denser mesh.", "A transition temperature of zero means that none was found down to 0.1 K."], "caution": "Some of these results are doubtful; see the notes after them.", "values": {"electron_phonon_coupling_lambda": 0.22, "lambda_by_the_element_that_moves": {"Ti": 0.14, "B": 0.08}, "three_lowest_branches_share_of_lambda_percent": 27, "most_strongly_coupled_share_of_the_zone_that_gives_half_of_lambda_percent": 32, "superconducting_temperature_K": 0.0, "superconducting_temperature_at_other_mu_star_K": {"0.10": 0, "0.16": 0}, "superconducting_temperature_anisotropic_K": 0.0, "sommerfeld_coefficient_with_phonon_enhancement_mJ_per_K2_per_mol_of_formula_units": 6.0, "states_of_both_spins_at_fermi_level_per_eV_per_atom": 0.3, "plasma_energy_eV": 4.1, "root_mean_square_fermi_speed_1e6_m_per_s": 0.46, "coupling_weighted_logarithmic_mean_phonon_energy_meV": 45, "coupling_weighted_root_mean_square_phonon_energy_meV": 53, "lambda_times_mean_square_phonon_energy_meV2": 630, "phonon_energy_below_which_half_of_lambda_lies_meV": 39, "highest_phonon_energy_meV": 100}, "structure": {"cell": {"a": 3.033, "b": 3.256, "c": 13.721}, "sites": [["Ti", "2a", 0, 0, 0], ["Ti", "4j", 0.5, 0, 0.1852], ["B", "4i", 0, 0, 0.4357], ["B", "4j", 0.5, 0, 0.3683]], "relaxed_in": "r²SCAN", "starting_structure": "a calculated one from the Materials Project"}, "ground_state": {"method": "r²SCAN", "program": "dft", "energy_above_hull_meV_per_atom": 0, "magnetic_order": "none"}, "notes_on_the_results": {"notes": ["With an eighth of the points on the mesh for the Fermi surface, λ comes out 1% lower. The full mesh's density of states is within 3% of the converged one. The phonons' own mesh wasn't refined. The phonons were calculated directly at none of the wavevectors that would double the primitive cell, so an instability there could be missed."]}, "run_times": {"this_property": ["r²SCAN single point, 2 runs (7 atoms): 5 s (144 k-points) and 12 s (1,280 k-points) on 4 vCPUs (AMD EPYC).", "r²SCAN relaxation (7 atoms, 576 k-points, 5 steps): 12 s on 4 vCPUs (AMD EPYC).", "r²SCAN DFPT electron–phonon coupling with its ground state, Boltzmann resistivity and Eliashberg equations (7 atoms, 675 k-points, 25-point q-mesh, 12,800-point fine k- and q-mesh): 99 min on 60 vCPUs (Intel Xeon).", "Together these used 99 vCPU-hours."]}}